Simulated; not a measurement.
{"formula": "Sr2CdP2", "space_group": "Cmc2_1", "property": "relaxed structure and formation energy", "method": {"name": "r²SCAN+rVV10", "program": "dft"}, "notes": ["A learned potential took the relaxation's first steps, and DFT finished it. No distortion of lower symmetry was looked for, except any that an order of spins or orbitals brings, so the crystal may be unstable against one.", "The hull is built from a list of measured and predicted phases of these elements, in the same method. Most of those were relaxed by a learned potential and then loosely by DFT, which in a few left the potential's cell as it was.", "A label such as Sr1 counts that element's sites, in the structure's order.", "Our list of phases has no other structure of this formula, so none was compared.", "The gap in r²SCAN+rVV10 is typically 20 to 30% too narrow, by our tests."], "structure": {"cell": {"a": 4.33, "b": 16.498, "c": 7.479}, "sites": [["Sr", "4a", 0, 0.0369, 0], ["Sr", "4a", 0, 0.2033, 0.3415], ["Cd", "4a", 0, 0.4039, 0.1537], ["P", "4a", 0, 0.1747, 0.743], ["P", "4a", 0, 0.4389, 0.7966]], "relaxed_in": "r²SCAN+rVV10", "before_relaxation": {"source": "a calculated one, made by putting other elements into a structure from the Materials Project or the Crystallography Open Database and relaxing it with the learned potential PET-OMat", "space_group": "Cmc2_1", "cell": {"a": 4.361, "b": 16.58, "c": 7.573}, "sites": [["Sr", "4a", 0, 0.0375, 0], ["Sr", "4a", 0, 0.2034, 0.3467], ["Cd", "4a", 0, 0.4042, 0.1556], ["P", "4a", 0, 0.1756, 0.745], ["P", "4a", 0, 0.4387, 0.7983]]}}, "values": {"formation_energy_eV_per_atom": -1.1, "energy_above_hull_meV_per_atom": 0, "cohesive_energy_eV_per_atom": 3.56, "band_gap_eV": 1.31, "gap_is_direct": true, "least_direct_gap_eV": 1.31, "density_g_per_cm3": 4.35, "volume_Å3_per_atom": 26.71, "magnetic_order": "none", "dimensions_of_bonding": 3, "is_polar": true, "nearest_neighbours_Å": {"Cd–P": 2.61, "Sr–P": 2.98}, "neighbours": {"Sr1": "5 P (1 at 2.98, 2 at 3.10 and 2 at 3.13 Å) and 2 Cd at 3.29 Å", "Sr2": "5 P (1 at 3.04, 2 at 3.05 and 2 at 3.21 Å) [SrP₅ square pyramid]", "Cd": "4 P (2 at 2.61, 1 at 2.73 and 1 at 2.81 Å) and 2 Sr at 3.29 Å [CdP₄ tetrahedron, angles 100 to 112°]", "P1": "2 Cd at 2.61 Å (112° apart) and 4 Sr (1 at 2.98, 1 at 3.04 and 2 at 3.05 Å)", "P2": "2 Cd at 2.73 and 2.81 Å (125° apart) and 6 Sr (2 at 3.10, 2 at 3.13 and 2 at 3.21 Å)"}, "shortest_distances_of_other_pairs_Å": {"Sr–Sr": 3.75}, "lowest_mixture_of_other_formulas": [{"formula": "Sr5P4", "space_group": "Cmce", "share_of_atoms": 0.584, "formation_energy_eV_per_atom": -1.302, "structure_is_by_analogy": true}, {"formula": "SrCd2P2", "space_group": "P-3m1", "share_of_atoms": 0.351, "formation_energy_eV_per_atom": -0.75, "structure_is_from": "the Materials Project"}, {"formula": "SrCd11", "space_group": "I4_1/amd", "share_of_atoms": 0.065, "formation_energy_eV_per_atom": -0.169, "structure_is_from": "the Materials Project"}], "energy_above_that_mixture_meV_per_atom": -65}, "notes_on_the_results": {"notes": ["Through its 5 P, Sr1 shares edges with 6 Sr and 4 Cd, and corners with 11 Sr (Sr–P–Sr 110 to 143°) and 2 Cd. Through its 5 P, Sr2 shares edges with 4 Sr and 3 Cd, and corners with 11 Sr (Sr–P–Sr 98 to 143°) and 4 Cd. Through its 4 P, Cd shares edges with 7 Sr, and corners with 6 Sr and 4 Cd (Cd–P–Cd 112 to 125°).", "The formation energy is relative to fcc Sr (ferromagnetic in r²SCAN+rVV10, unlike the real metal; the moments lower that metal by about 8 meV per Sr atom), hcp Cd and black P (measured enthalpies usually start from red P or else from white P, which lies higher).", "The relaxed crystal is itself among the listed phases, one built by analogy with a form of Sr₂CdAs₂.", "No moments survive from a start with parallel spins.", "The band gap is direct, at Γ."], "on_the_method": {"known_error": "On compounds with a large volume per atom in our tests, it missed measured formation enthalpies by 0.06 eV per atom and volumes by 1.7% on average. Its competing phases and elements may have used any of our builds. Put on one zero, their energies agreed within 0.13 meV per atom in nine of ten, but about one magnetic run in fifty ended in another state."}}, "run_times": {"relaxation_and_ground_state": ["r²SCAN+rVV10 single point, 2 runs (10 atoms): 21 s (40 k-points, spin-polarised) and 24 s (160 k-points) on 4 vCPUs (Intel Xeon).", "r²SCAN+rVV10 relaxation (10 atoms, 40 k-points, 5 steps): 22 s on 4 vCPUs (Intel Xeon).", "r²SCAN+rVV10 single point with band energies (10 atoms, 40 k-points, bands at 66 k-points): 12 s on 16 vCPUs (Intel Xeon).", "r²SCAN+rVV10 single point with band energies (10 atoms, 40 k-points, bands at 4 k-points): 11 s on 4 vCPUs (Intel Xeon).", "Together these used 8.4 vCPU-minutes."]}}